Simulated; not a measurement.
{"formula": "Ba3Zn2Ga9", "space_group": "Immm", "property": "optical response and colour of a metal", "method": {"name": "r²SCAN", "program": "dft", "known_error": "In our tests on 21 metals, its reflectance near 633 nm missed the measured one by 4 percentage points in the median, but by 19 to 28 in copper, TiN and AuAl₂, and in an earlier test by 38 in VN."}, "notes": ["The spectrum is that of independent particles, without local fields or spin–orbit coupling. The free electrons' damping isn't calculated, but taken as 0.1 eV. The transitions between bands are smeared by 0.1 eV, and their lifetimes, which would smooth peaks and dips, are left out.", "A reflectance is a flat surface's at normal incidence, and the colour is that of its mirror reflection in daylight. They and ε are means over polarisations. The film is free-standing and has that mean ε, and the sunlight is AM1.5G. The sphere is far smaller than the wavelength, and a value for a range is a mean over photon energy.", "The lowest plasmon is taken as the first energy at which ε₁ rises through zero with an ε₂ under 2, or under 5 if that zero is sharp. The strongest peak of energy loss can lie far higher. Over 8 eV ε₁ often grazes zero, so the plasmon can be many eV wide, and another zero could have counted. Its energy hasn't been tested against measurement."], "structure": {"cell": {"a": 4.625, "b": 10.003, "c": 13.749}, "sites": [["Ba", "2a", 0, 0, 0], ["Ba", "4i", 0, 0, 0.3114], ["Zn", "4h", 0, 0.2169, 0.5], ["Ga", "2d", 0.5, 0, 0.5], ["Ga", "8l", 0, 0.2725, 0.151], ["Ga", "8l", 0, 0.3643, 0.3399]], "relaxed_in": "r²SCAN", "starting_structure": "a guess, made by putting other elements into a known structure and scaling its cell"}, "values": {"unscreened_plasma_energy_of_free_electrons_eV": 3.76, "least_unscreened_plasma_energy_over_polarisations_eV": 3.07, "polarisation_of_plasmon_and_onset": "along c", "lowest_plasmon_eV": 11.84, "interband_onset_eV": null, "reflectance_percent": {"450 nm": 62, "550 nm": 62, "633 nm": 63, "650 nm": 63}, "permittivity_at_633_nm": {"ε1": -6.9, "ε2": 25}, "interband_ε2": {"0.5 eV": 91, "0.75 eV": 53, "1 eV": 39, "1.25 eV": 33, "1.5 eV": 31, "2 eV": 24, "3 eV": 14, "5 eV": 4.8}, "plasmonic_quality_−ε1/ε2_at_633_nm": 0.28, "colour_CIELAB": {"L*": 83, "a*": 1, "b*": 0, "C*": 1}, "sunlight_absorbed_by_an_opaque_piece_percent": 35, "daylight_through_a_10_nm_film_percent": 19, "width_of_hyperbolic_range_eV": 0.0, "absorption_of_a_small_sphere_in_water_um2_per_um3": {"400 to 700 nm": 13, "700 to 1350 nm": 4.3}, "mean_interband_ε2_from_800_to_2500_nm": 45}, "ground_state": {"method": "r²SCAN", "program": "dft", "energy_above_hull_meV_per_atom": 127, "magnetic_order": "none"}, "notes_on_the_results": {"notes": ["The free electrons' plasma energy is 3.76 eV (3.7 along a, 3.1 along b and 4.4 along c). The plasmon is given for light polarised along c, where the crystal conducts best. That polarisation's ε₁ first rises through zero at 1.36 eV, but with an ε₂ of 23 that is too damped to count as a plasmon. The lowest zero that is sharp, or has little loss, is the plasmon at 11.84 eV.", "For light polarised along c, the ε₂ of the transitions between bands is already over 1 at 0.3 eV, the lowest energy that is looked at, so no onset is given. A clear window, in which it stays under 1 just above the plasmon, is looked for only where the plasmon lies under 5 eV.", "At 633 nm, depending on the polarisation, it reflects 63% along a, 65% along b and 61% along c, a contrast of 4 points.", "The absorption of a small sphere of it in water has no strong, clear peak between 0.5 and 5 eV, but rises to 102 μm² per μm³ by 5 eV. The sphere's plasmon needs ε₁ near −3.5 and a small ε₂.", "From 1.36 eV to 1.64 eV, ε₁ is negative for one polarisation and positive for another. But to count as hyperbolic it has to be larger in size than ε₂ in both, and no such range is 0.05 eV wide. Within that stretch it comes nearest at 1.48 eV, where ε is −2.7 + 35i along a, −8.3 + 33i along b and 3.5 + 27i along c."]}, "run_times": {"this_property": ["r²SCAN single point with independent-particle optics (14 atoms, 288 k-points, 144-point k-mesh for the optics, 192 bands, k·p interpolation between the k-points): 62 s on 16 vCPUs (AMD EPYC)."]}}